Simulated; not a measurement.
{"formula": "KLaPdO3", "space_group": "C2/m", "property": "large polarons", "method": {"name": "r²SCAN, by Fröhlich's model and Feynman's solution of it, from the band masses, the Born charges and the vibrations at Γ", "program": "dft", "known_error": "In our tests on six simple semiconductors and halides, the electrons' coupling lay within 20% of the value that follows from measurements in five (listed by Devreese, arXiv:cond-mat/0004497) and was half of it in CuCl (whose measured phonon we took from memory), and holes, edges of d or f bands and compounds of Pb, Bi or Po weren't tested."}, "notes": ["Masses are in electron masses, at the polar phonons' energy from each band edge, and α is the Fröhlich coupling. The model leaves out short-range forces, which can trap a carrier whatever its α.", "Here k is in the reciprocal vectors of the cell that is given."], "caution": "Some of these results are doubtful; see the notes after them.", "values": {"electron_frohlich_coupling": 2.25, "electron_polaron_binding_meV": 106, "electron_polaron_mass_m_e": 1.2, "hole_frohlich_coupling": 4.91, "hole_polaron_binding_meV": 252, "hole_polaron_mass_m_e": null, "mean_longitudinal_polar_phonon_meV": 46}, "structure": {"cell": {"a": 13.437, "b": 3.987, "c": 7.455, "beta": 105.69}, "sites": [["K", "4i", 0.1415, 0, 0.0654], ["La", "4i", 0.1504, 0, 0.5843], ["Pd", "4i", 0.4935, 0, 0.728], ["O", "4i", 0.0069, 0, 0.3028], ["O", "4i", 0.3338, 0, 0.6375], ["O", "4i", 0.3492, 0, 0.2132]], "relaxed_in": "r²SCAN", "starting_structure": "a measured one from the Crystallography Open Database"}, "ground_state": {"method": "r²SCAN", "program": "dft", "energy_above_hull_meV_per_atom": 0, "magnetic_order": "none"}, "notes_on_the_results": {"notes": ["ε∞ is 5.15 and ε₀ is 13.7, and 1/ε∞ − 1/ε₀, as a mean over directions, is 0.122. The longitudinal polar modes that screen most lie between 21 and 82 meV. One mean stands for them only roughly.", "Electrons, at the zone-boundary point k = (1, 0, 0): the conductivity mass is 0.48, and α uses ⟨√m⟩² = 0.98. Summed over the polar modes, α is 2.25, and with a mean phonon of 46 meV the length √(ħ/2mω) is 9.2 Å. The polaron is bound by 106 meV, and its mass is 1.2. With the band's anisotropy, the coupling is taken to add to the polaron's mass as α = 3.83 would in a round band. By direction and band, the masses run from about 0.17 to 19 or more, so one mass stands for them only roughly.", "Holes, at a point near k = (0, 0.49, 0): the conductivity mass is 3.0, and α uses ⟨√m⟩² = 5.1. Summed over the polar modes, α is 4.91, and with a mean phonon of 48 meV the length √(ħ/2mω) is 4.0 Å. The polaron is bound by 252 meV, and its mass is 60. With the band's anisotropy, the coupling is taken to add to the polaron's mass as α = 7.41 would in a round band. By direction and band, the masses run from about 1.2 to 59 or more, so one mass stands for them only roughly. The polaron's mass counts as no value, since at so strong a coupling it rises steeply with any error in α, and the carrier may trap itself.", "With so narrow a calculated gap, ε∞ and a light band's mass can be far off, and the polarons' values with them.", "The remaining notes are on the crystal's structure and ground state.", "In our tests on compounds of Rh, Ir, Pd, Pt or Au with oxygen or a halogen, so narrow a gap in r²SCAN was typically 45 to 65% narrower than HSE06's, which may itself be too wide."]}, "run_times": {"this_property": ["r²SCAN DFPT Γ-point phonons, permittivity and Born charges with their ground state (12 atoms, 128 k-points, further k-points of its own for the field's response): 4.6 min on 16 vCPUs (Intel Xeon).", "r²SCAN single point with band energies, 2 runs (12 atoms, 128 k-points): 11 s (bands at 105 k-points) and 18 s (bands at 197 k-points) on 16 vCPUs (Intel Xeon).", "r²SCAN single point with band energies, 3 runs (12 atoms, 128 k-points): from 24 s (bands at 10 k-points) to 36 s (bands at 1 k-point) on 4 vCPUs (Intel Xeon), summing to 85 s.", "Together these used 87 vCPU-minutes."]}}